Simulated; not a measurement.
{"formula": "CaAgSn2Te4", "space_group": "P2/m", "property": "plasma frequency and Fermi velocity", "method": {"name": "r²SCAN+rVV10", "program": "The DFT code and BoltzTraP2 26.3.1", "known_error": "In our tests on 28 metals, its plasma frequencies missed the measured ones by 13% in the median and were mostly too high, most of all in the magnets Fe and FeSn, at 1.7 and 2.6 times the measured."}, "notes": ["BoltzTraP2 interpolated the bands from 241 irreducible k-points. The sums over the Fermi surface are at 300 K, without spin–orbit coupling. The plasma frequency is Drude's, unscreened. All electrons are taken to have one mean free path λ, which isn't calculated. Correlations that make electrons heavier are left out."], "values": {"plasma_frequency_eV": 2.56, "rms_fermi_velocity_1e5_m_per_s": 5.74, "resistivity_times_mean_free_path_1e-16_ohm_m2": 46.3, "lowest_plasma_frequency_eV": 2.24, "highest_plasma_frequency_eV": 2.81, "resistivity_times_mean_free_path_along_best_axis_1e-16_ohm_m2": 41.2, "resistivity_times_mean_free_path_along_worst_axis_1e-16_ohm_m2": 59.0}, "structure": {"cell": {"a": 7.542, "b": 4.354, "c": 7.708, "beta": 109.47}, "sites": [["Ag", "1a", 0, 0, 0], ["Ca", "1e", 0.5, 0.5, 0], ["Sn", "1f", 0, 0.5, 0.5], ["Sn", "1g", 0.5, 0, 0.5], ["Te", "2m", 0.2477, 0, 0.7518], ["Te", "2n", 0.2416, 0.5, 0.2438]], "relaxed_in": "r²SCAN+rVV10", "starting_structure": "a calculated one from the Alexandria database"}, "ground_state": {"method": "r²SCAN+rVV10", "program": "dft", "energy_above_hull_meV_per_atom": 66, "magnetic_order": "none"}, "notes_on_the_results": {"notes": ["The plasma frequency is 2.81 eV at 5° from [10−1], 2.58 along b and 2.24 at 7° from [101], with a root mean square of 2.56. On their own k-mesh, these sums have 0.23 states per eV and atom at the Fermi level.", "The resistivity times λ is 41.2 × 10⁻¹⁶ Ω m² along b, 42.4 along [10−1] and 59.0 along [101], with a harmonic mean of 46.3."]}, "run_times": {"this_property": ["r²SCAN+rVV10 single point with band energies, 3 runs (8 atoms, 200 k-points): from 11 s (bands at 100 k-points) to 16 s (bands at 320 k-points) on 16 vCPUs (AMD EPYC), summing to 40 s.", "BoltzTraP2, band interpolation and Boltzmann transport, 2 runs (8 atoms, 2 bands): 2 s (100 irreducible k-points) and 3 s (241 irreducible k-points) on 4 vCPUs (AMD EPYC).", "Together these used 11 vCPU-minutes."]}}